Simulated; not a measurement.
{"formula": "TlPb2InCl8", "space_group": "P2/m", "property": "Bader charges", "method": {"name": "r²SCAN+rVV10, with Bader's analysis of the density", "program": "our DFT code", "known_error": "In our tests on over 100 crystals, our DFT code's and VASP's mean charges of an element differed by 0.01 e in the median, and by about 0.3 e at most, in perchlorates, where our DFT code's match a calculation with all the electrons."}, "notes": ["A Bader charge is not an oxidation state: in a salt it's usually smaller, and in an alloy it also counts how the atoms share the space.", "Our own script averages the atoms' charges, and gives any maximum of the density on a bond between two like atoms of a non-metal or metalloid to those atoms.", "The values leave out spin–orbit coupling.", "The remaining notes are on the crystal's structure and ground state.", "Without spin–orbit coupling, the gap in r²SCAN+rVV10 of a halide of Tl or Pb is typically about 10% too narrow.", "With spin–orbit coupling a gap in r²SCAN+rVV10 is usually too narrow, so it needn't be nearer the real one than the gap without."], "values": {"mean_charges_e": {"Tl": 0.76, "Pb": 1.36, "In": 1.76, "Cl": -0.66}, "mean_basin_volumes_Å3": {"Tl": 31.2, "Pb": 25.1, "In": 13.7, "Cl": 32.6}}, "structure": {"cell": {"a": 6.384, "b": 8.732, "c": 6.544, "beta": 90.53}, "sites": [["Tl", "1a", 0, 0, 0], ["Pb", "2l", 0.5, 0.2545, 0.5], ["In", "1b", 0, 0.5, 0], ["Cl", "2m", 0.2575, 0, 0.6085], ["Cl", "2n", 0.2168, 0.5, 0.6727], ["Cl", "4o", 0.241, 0.2946, 0.1377]], "relaxed_in": "r²SCAN+rVV10", "starting_structure": "a calculated one from the Alexandria database"}, "ground_state": {"method": "r²SCAN+rVV10", "program": "our DFT code", "energy_above_hull_meV_per_atom": 82, "magnetic_order": "none"}, "notes_on_the_results": {"notes": ["The basins leave out 2% of the cell, where the density is under 0.001 electrons per bohr³."]}, "run_times": {"this_property": ["Our DFT code, r²SCAN+rVV10 single point with Bader charges (12 atoms, 96 k-points): 5 s on 16 vCPUs (AMD EPYC)."]}}